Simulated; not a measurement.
{"formula": "Sc11Nb3O24", "space_group": "P1", "property": "point defect", "of": {"defect": "interstitial O"}, "method": {"name": "HSE06 supercell at one k-point, with the atoms held where r²SCAN left them after a search in PBEsol, and corrected for its size", "program": "VASP 6.6.1, with our DFT code for the band gap and the permittivities, and pydefect 0.10.1 for the correction"}, "notes": ["Charges from +2 to −2 were calculated, in a supercell of 114 atoms whose images lie 9.3 Å apart. There, at one mean-value k-point, away from Γ, VASP relaxed 16 defect structures with PBEsol, and then, with r²SCAN, the best at each charge that the defect held. A relaxation stops, often at its first step in the second functional, once it is predicted to gain under 4 meV more in the first or 8 meV in the second, and that gain is counted. One that runs out of steps may have up to 50 meV left. The size correction (after Kumagai and Oba) uses a static permittivity of 25 to 35 by axis.", "VASP then ran HSE06 on six of the defect's structures and on the perfect cell, with the atoms held. Those are the states that were stable in r²SCAN or might become so, and the hybrid hasn't tested any other charge. The valence-band top is the perfect cell's highest level, moved by r²SCAN's step from its k-point to the true top, and the gap of 4.8 eV is HSE06's by our DFT code.", "Each charge's spin was chosen at a k-point that splits degenerate levels, and in PBEsol unless another came close there, so a higher one may be the true one. Only its likeliest places were calculated, so a lower one may have been missed. Only the nearest neighbours are listed, so longer bonds may be left out.", "In such a compound of Nb, HSE06's gap may be too wide as well as too narrow, and the levels' depths err with it.", "The remaining notes are on the crystal's structure and ground state.", "In a wide-gap oxide of Ti, V, Nb, Ta, Mo or W, the gap in r²SCAN is typically 0 to 15% below the measured edge of absorption, by our tests."], "caution": "Some of these results are doubtful; see the notes after them.", "structure": {"cell": {"a": 7.866, "b": 7.887, "c": 7.921, "alpha": 71.33, "beta": 72.25, "gamma": 72.31}, "sites": [["Sc", "1a", 0, 0, 0], ["Sc", "1a", 0.02, 0.7955, 0.6767], ["Sc", "1a", 0.1776, 0.3567, 0.8835], ["Sc", "1a", 0.2123, 0.1602, 0.5556], ["Sc", "1a", 0.3159, 0.971, 0.2177], ["Sc", "1a", 0.4994, 0.4954, 0.4864], ["Sc", "1a", 0.5347, 0.2833, 0.176], ["Sc", "1a", 0.6789, 0.8613, 0.3817], ["Sc", "1a", 0.7099, 0.6495, 0.0634], ["Sc", "1a", 0.8231, 0.4649, 0.7112], ["Sc", "1a", 0.8914, 0.1789, 0.3511], ["Nb", "1a", 0.0995, 0.5815, 0.2858], ["Nb", "1a", 0.3928, 0.6759, 0.8419], ["Nb", "1a", 0.6062, 0.0791, 0.7762], ["O", "1a", 0.0194, 0.2416, 0.7842], ["O", "1a", 0.0208, 0.3498, 0.4033], ["O", "1a", 0.0982, 0.1642, 0.1095], ["O", "1a", 0.1123, 0.9897, 0.4583], ["O", "1a", 0.1904, 0.8041, 0.1544], ["O", "1a", 0.2032, 0.8935, 0.7818], ["O", "1a", 0.2502, 0.5063, 0.0333], ["O", "1a", 0.2794, 0.5882, 0.6887], ["O", "1a", 0.3298, 0.4332, 0.3643], ["O", "1a", 0.3787, 0.2137, 0.6912], ["O", "1a", 0.4371, 0.0641, 0.3713], ["O", "1a", 0.4749, 0.1511, 0.0073], ["O", "1a", 0.52, 0.7443, 0.285], ["O", "1a", 0.5157, 0.8382, 0.8952], ["O", "1a", 0.588, 0.6626, 0.6169], ["O", "1a", 0.6056, 0.4887, 0.9466], ["O", "1a", 0.6918, 0.3027, 0.6441], ["O", "1a", 0.6911, 0.4024, 0.2686], ["O", "1a", 0.742, 0.9841, 0.5552], ["O", "1a", 0.7774, 0.0793, 0.1919], ["O", "1a", 0.8303, 0.9384, 0.8685], ["O", "1a", 0.8809, 0.7072, 0.1903], ["O", "1a", 0.9333, 0.5636, 0.8676], ["O", "1a", 0.9698, 0.6586, 0.5079]], "relaxed_in": "r²SCAN", "starting_structure": "a calculated one from the Materials Project"}, "values": {"host_band_gap_eV": 4.8, "stable_charges": [1, 0, -2], "transition_levels": [{"charges": "+1/0", "above_valence_band_eV": 0.94, "below_conduction_band_eV": 3.86}, {"charges": "0/-2", "above_valence_band_eV": 1.9, "below_conduction_band_eV": 2.9}]}, "ground_state": {"method": "r²SCAN", "program": "our DFT code", "energy_above_hull_meV_per_atom": 8, "magnetic_order": "none"}, "notes_on_the_results": {"notes": ["As the Fermi level rises through the gap, the defect's charge goes from +1 to 0, then −2. (+1/0) lies 0.94 eV above the valence-band top and 3.86 eV below the conduction-band bottom. (0/−2) lies 1.90 eV above the valence-band top and 2.90 eV below the conduction-band bottom. It takes more than one electron at once (negative U), and there the charge −1 lies 0.74 eV higher.", "Counting from the valence-band top, the study from r²SCAN's energies, in the same gap, has (+2/+1) at 0.47 eV; (+1/0) at 1.19 eV; (0/−2) at 1.70 eV.", "At a charge of −2, it has 1 Nb at 2.06 Å, 3 Sc at 2.07 to 2.12 Å and 6 O at 2.41 to 2.46 Å. At a charge of 0, it has 1 O at 1.45 Å. At a charge of +1, with one unpaired electron and 81% of the atoms' spin on three O, it has 1 O at 1.41 Å.", "At a charge of +2, HSE06 leaves a force of 1.9 eV/Å, net of any in the perfect cell, on an atom of a localised state that misses being stable by 0.01 eV, so that state might gain up to some tenths of an eV by relaxing."], "on_the_method": {"known_error": "This sort of defect wasn't checked systematically, but donors' levels deeper than 0.1 eV were 0.3 eV from measured ones on average, and anion vacancies' 0.5 eV."}}, "run_times": {"this_property": ["Our DFT code, r²SCAN single point (38 atoms, 3×3×3 k-mesh): 71 s on 4 vCPUs (AMD EPYC).", "Our DFT code, HSE06 single point with band energies (38 atoms, 12 k-points, bands at 3 k-points): 5.1 min on 16 vCPUs (Intel Xeon).", "Our DFT code, r²SCAN single point with band energies (38 atoms, 60 k-points, bands at 4 k-points): 29 s on 16 vCPUs (AMD EPYC).", "Our DFT code, r²SCAN DFPT Γ-point phonons, permittivity and Born charges with their ground state (38 atoms, 3×3×3 k-mesh, further k-points of its own for the field's response): 4.9 min on 16 vCPUs (AMD EPYC).", "pydefect, finite-size charge corrections, 29 runs: 2 to 7 s each on 4 vCPUs (AMD EPYC), summing to 98 s.", "Its runs, timed or not, include those on the perfect crystal, and the semilocal search for the defect's structures."]}}